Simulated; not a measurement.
{"formula": "CuTi3Sn2(PO4)6", "space_group": "P1", "property": "Bader charges", "method": {"name": "r²SCAN+U (U = 3 eV on Cu and 1.4 eV on Ti), with Bader's analysis of the density", "program": "our DFT code", "known_error": "In our tests on over 100 crystals, our DFT code's and VASP's mean charges of an element differed by 0.01 e in the median, and by about 0.3 e at most, in perchlorates, where our DFT code's match a calculation with all the electrons."}, "notes": ["Sites are numbered by element in the order of the structure's list, and are given only where an element's atoms differ by 0.05 e or more.", "A Bader charge is not an oxidation state: in a salt it's usually smaller, and in an alloy it also counts how the atoms share the space.", "Our own script averages the atoms' charges, and gives any maximum of the density on a bond between two like atoms of a non-metal or metalloid to those atoms.", "The values leave out spin–orbit coupling.", "The remaining notes are on the crystal's structure and ground state.", "In our tests on ten oxides and oxychlorides of divalent Cu, the gap in r²SCAN with a U missed measured ones by 0.4 eV on average, and was from 1.0 too narrow to 0.4 too wide.", "r²SCAN+U can choose the wrong magnetic order, or give one to a crystal that really has none.", "With a U, an order of the d orbitals can distort a crystal far more than it really does."], "caution": "The crystal's structure or ground state is in some doubt; see the notes after the results.", "structure": {"cell": {"a": 8.285, "b": 8.362, "c": 9.075, "alpha": 62.86, "beta": 63.93, "gamma": 60.35}, "sites": [["Cu", "1a", 0, 0, 0], ["Ti", "1a", 0.3234, 0.3017, 0.0754], ["Ti", "1a", 0.5316, 0.5096, 0.4563], ["Ti", "1a", 0.8351, 0.8094, 0.5497], ["Sn", "1a", 0.1453, 0.1265, 0.6], ["Sn", "1a", 0.708, 0.6644, 0.9674], ["P", "1a", 0.1435, 0.4104, 0.7645], ["P", "1a", 0.2131, 0.905, 0.2625], ["P", "1a", 0.4363, 0.685, 0.7637], ["P", "1a", 0.6395, 0.2029, 0.2625], ["P", "1a", 0.7064, 0.1154, 0.7745], ["P", "1a", 0.9276, 0.6151, 0.2586], ["O", "1a", 0.047, 0.8838, 0.4348], ["O", "1a", 0.1322, 0.4662, 0.2142], ["O", "1a", 0.1558, 0.4138, 0.9253], ["O", "1a", 0.157, 0.2115, 0.7852], ["O", "1a", 0.1867, 0.872, 0.1253], ["O", "1a", 0.2137, 0.1064, 0.2112], ["O", "1a", 0.2369, 0.8493, 0.7831], ["O", "1a", 0.2911, 0.4734, 0.6021], ["O", "1a", 0.4033, 0.7537, 0.3046], ["O", "1a", 0.4376, 0.5051, 0.9195], ["O", "1a", 0.4921, 0.19, 0.2134], ["O", "1a", 0.4986, 0.6486, 0.5935], ["O", "1a", 0.5273, 0.1332, 0.9269], ["O", "1a", 0.5442, 0.3838, 0.318], ["O", "1a", 0.5892, 0.7533, 0.7483], ["O", "1a", 0.6713, 0.2672, 0.6057], ["O", "1a", 0.6723, 0.0254, 0.4282], ["O", "1a", 0.7797, 0.9147, 0.7508], ["O", "1a", 0.7813, 0.5222, 0.3161], ["O", "1a", 0.8225, 0.2057, 0.1195], ["O", "1a", 0.8725, 0.1241, 0.8056], ["O", "1a", 0.8852, 0.7961, 0.1095], ["O", "1a", 0.9086, 0.6545, 0.4199], ["O", "1a", 0.9402, 0.5635, 0.7427]], "relaxed_in": "r²SCAN+U (U = 3 eV on Cu and 1.4 eV on Ti)", "starting_structure": "a calculated one from the Materials Project"}, "values": {"mean_charges_e": {"Cu": 1.38, "Ti": 2.5, "Sn": 1.54, "P": 3.9, "O": -1.47}, "charges_of_unlike_sites_e": {"Ti1": 2.52, "Ti2": 2.52, "Ti3": 2.46, "Sn1": 1.52, "Sn2": 1.57, "O1": -1.4, "O2": -1.45, "O3": -1.49, "O4": -1.5, "O5": -1.47, "O6": -1.45, "O7": -1.5, "O8": -1.49, "O9": -1.46, "O10": -1.5, "O11": -1.44, "O12": -1.48, "O13": -1.5, "O14": -1.46, "O15": -1.51, "O16": -1.49, "O17": -1.4, "O18": -1.51, "O19": -1.46, "O20": -1.5, "O21": -1.48, "O22": -1.5, "O23": -1.41, "O24": -1.5}, "mean_basin_volumes_Å3": {"Cu": 9.3, "Ti": 6.8, "Sn": 24.1, "P": 2.8, "O": 15.5}}, "ground_state": {"method": "r²SCAN+U", "program": "our DFT code", "energy_above_hull_meV_per_atom": 39, "magnetic_order": "ferromagnetic", "kind_of_order_is_decided_in_this_method": false}, "notes_on_the_results": {"notes": ["The remaining notes are on the crystal's structure and ground state.", "The crystal's relaxation began in space group R3 with 36 atoms in the primitive cell, and didn't keep that symmetry.", "The lowest calculated mixture of competing phases rests on the fitted energy of Cu, with which that metal's compounds are usually off by 0.1 eV for each of its atoms, and seldom by over 0.3. Alloys and other metal-rich compounds of Cu are left out in r²SCAN+U, and one of them might lower the mixture.", "The magnetic order is undecided, since the lowest states are too close to rank with confidence. The spins lie 8.3 Å or more apart and hardly couple, so they would be paramagnetic at all but the lowest temperatures.", "The gap depends on the order: in r²SCAN+U and on the same k-points, another state, with opposed spins and no net moment, has a gap that is 0.05 eV wider."]}, "run_times": {"this_property": ["Our DFT code, r²SCAN+U single point with Bader charges (36 atoms, 80 k-points, spin-polarised): 3.4 min on 16 vCPUs (AMD EPYC)."]}}